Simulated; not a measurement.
{"formula": "Sm2Fe2O3Se2", "space_group": "I4/mmm", "property": "magnetic ground state among collinear orders", "method": {"name": "r²SCAN", "program": "our DFT code", "known_error": "On insulators without a U in our tests, it told rightly whether a magnet has a net moment or is an antiferromagnet in 124 of 135, missed measured ordered moments by 0.4 μB on average, and gave an order to 9 of 22 that really have none. Its competing phases and elements may have used one too. Put on one zero, their energies agreed within 0.13 meV per atom in nine of ten, but about one magnetic run in fifty ended in another state."}, "notes": ["The moments are spins alone, and a site's is that within a sphere whose radius is about 0.4 of its atom's shortest bond.", "Sm is calculated as trivalent, with its 4f electrons held in the core, so their moment and levels are left out. Its PAW file is pslibrary's, regenerated with an added f projector that was set by agreement with VASP.", "Sm's empty 4f level may really lie below the conduction band, and narrow the gap.", "r²SCAN puts the magnetic metals Cr, Fe and Co too low in energy beside many of their compounds, so this crystal's energy above the hull may be too high."], "caution": "Some of these results are doubtful; see the notes after them.", "structure": {"cell": {"a": 3.985, "c": 18.636}, "sites": [["Sm", "4e", 0, 0, 0.1881], ["Fe", "4c", 0, 0.5, 0], ["O", "2a", 0, 0, 0], ["O", "4d", 0, 0.5, 0.25], ["Se", "4e", 0, 0, 0.4014]], "relaxed_in": "r²SCAN", "starting_structure": "a calculated one from the Materials Project"}, "values": {"magnetic_order_without_4f_moments": "antiferromagnetic", "kind_of_order_is_decided_in_this_method": true, "net_moment_without_4f_moments_μB_per_formula_unit": 0.0, "site_moments_without_4f_moments_μB": {"Fe": [3.17, -3.17], "Se": [0.12, -0.12, 0.0]}, "list_of_orders": [{"order": "the ground state's order (spins opposed in half of the Fe–Fe pairs at 2.82 Å, half at 3.98 Å and half at 9.32 Å)", "energy_meV_per_magnetic_atom": -46}, {"order": "spins opposed in half of the Fe–Fe pairs at 2.82 Å, all at 3.98 Å and none at 9.32 Å", "energy_meV_per_magnetic_atom": -21}, {"order": "spins opposed in half of the Fe–Fe pairs at 2.82 Å, all at 3.98 Å and all at 9.32 Å", "energy_meV_per_magnetic_atom": -21}, {"order": "spins opposed in all of the Fe–Fe pairs at 2.82 Å, none at 3.98 Å and all at 9.32 Å", "energy_meV_per_magnetic_atom": -9.2}, {"order": "parallel spins", "energy_meV_per_magnetic_atom": 0}]}, "ground_state": {"method": "r²SCAN", "program": "our DFT code", "energy_above_hull_meV_per_atom": 57}, "notes_on_the_results": {"notes": ["By their coarse meshes of k-points, the list's energies can be several meV off.", "Spins are opposed in half of the Fe–Fe pairs at 2.82 Å and in half at 3.98 Å. The pairs that O bridges at over 140° are Fe–O–Fe at 3.98 Å (180°), all opposed.", "This is the lowest state found from nine collinear starts. The list's distances and energies, per Fe, are from rougher runs with fewer k-points, on the structure relaxed from parallel spins. With the full k-points, and relaxed only where that promised a gain, this state lies 45 meV per Fe below parallel spins. Relaxing this order promised next to no gain, so its structure is the one to which the parallel start relaxed. The list leaves out further states, from −9.1 up. In the list, the state at 0 is a metal.", "Without a U, the gap in r²SCAN of a compound with moments on an open d shell can be several times too narrow."]}}